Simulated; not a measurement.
{"formula": "Mg3Cd", "space_group": "P6_3/mmc", "property": "relaxed structure and ground state", "method": {"name": "OFR2", "program": "VASP 6.6.1", "in_general": "The crystal is relaxed with density functional theory in VASP, a plane-wave PAW code, using OFR2, a meta-GGA functional that takes the density's Laplacian in place of the orbitals' kinetic energy, with spin. DFT starts from a learned potential's guess (PET-MAD or PET-OMat) where that lies near the starting structure, and from the starting structure too where the guess goes far. A few collinear magnetic orders are tried wherever a moment survives, and the relaxation keeps the starting symmetry unless such an order lowers it. All this is at 0 K, for perfectly ordered crystals, without zero-point energy, spin–orbit coupling, a Hubbard U or long-range dispersion forces. VASP gives the energies, forces and stresses, and our own optimiser moves the atoms and the cell, with the stress corrected for the finite cutoff. In our tests 14 of 17 magnets with up to four atoms gave a result, for 4 to 38 core-hours each, and most larger ones hadn't after three hours on 16 CPUs. Its stress missed its energy's slope by enough to move the volumes of elemental H, Mn and Fe by 4 to 5%, and its forces on Zr were noisy by up to 0.08 eV/Å. Two elements that it doesn't take here converged in it to energies that seem too low by over 0.1 eV per atom, and a compound could do the same.", "caveats": ["In our tests this functional took one or more elements, which it isn't run on, to energies that seem too low by over 0.1 eV per atom. A compound could do the same."]}, "values": {"volume_Å3_per_atom": 20.81, "density_g_per_cm3": 3.7, "formation_energy_eV_per_atom": -0.068, "band_gap_eV": 0.0, "magnetic_order": "none"}, "structure": {"cell": {"a": 6.2, "c": 5.001}, "sites": [["Mg", "6h", 0.832, 0.664, 0.25], ["Cd", "2c", "1/3", "2/3", 0.25]], "relaxed_in": "OFR2", "starting_structure": "a calculated one from the Materials Project", "before_relaxation": {"space_group": "P6_3/mmc", "cell": {"a": 6.3, "c": 4.947}, "sites": [["Mg", "6h", 0.8325, 0.665, 0.25], ["Cd", "2c", "1/3", "2/3", 0.25]]}}, "notes_on_the_results": {"notes": ["Relaxed Mg₃Cd: space group P6_3/mmc, 8 atoms in the primitive cell, 20.81 Å³ per atom, 3.70 g/cm³", "Neighbours: Mg has 4 Cd (2 at 3.07 and 2 at 3.10 Å) and 8 Mg (2 at 3.07, 4 at 3.08 and 2 at 3.13 Å) [anticuboctahedron]. Cd has 12 Mg (6 at 3.07 and 6 at 3.10 Å) [anticuboctahedron].", "Formation energy: −0.068 eV per atom, from hcp Mg (space group P6_3/mmc) and hcp Cd (space group P6_3/mmc).", "Magnetism: no moments survive from a start with parallel spins.", "Band gap (OFR2): none, so it is a metal. Its electrons could fill whole bands, but these overlap the next by at least 1.94 eV. The density of states at the Fermi level, averaged over about 0.1 eV, is 0.30 per eV per atom."]}, "run_times": {"this_calculation": ["VASP, OFR2 single point, 2 runs (8 atoms): 3.3 min (36 k-points, spin-polarised, light settings) and 5.4 min (392 k-points) on 4 vCPUs (AMD EPYC).", "The learned potential PET-OMat, finite-difference Hessian to precondition DFT's relaxation, 2 runs (8 atoms): 9 s each on 4 vCPUs (AMD EPYC).", "VASP, OFR2 relaxation, 2 runs (8 atoms, 4 steps): 5.5 min (150 k-points) and 5.6 min (392 k-points) on 16 vCPUs (AMD EPYC).", "VASP, OFR2 single point with band energies (8 atoms, 392 k-points, bands at 92 k-points): 3.0 min on 16 vCPUs (AMD EPYC).", "Together these used 4.4 vCPU-hours."]}}